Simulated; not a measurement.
{"subject": "A step of wet etching: the Si–O bond of Si(OSiH₃)₂(CH₃)–OSiH₃, attacked in water by water, helped by H₂PO₄⁻, with 3 further water molecules", "context": "The cluster is a free molecule that stands for one site of a low-k organosilicate, with no lattice to hold it. The etchant is met in phosphate buffers. Clusters and etchants are crossed systematically, so this needn't be a workable etch, and one step's rate isn't a film's etch rate.", "cluster_smiles": "C[Si:1](O[SiH3])(O[SiH3])[O:2][SiH3]", "etchant_smiles": "[OH2:3].[O-]P(O)(O)=O", "numbered_atoms": "1 is the centre, 2 leaves it, and 3 or an atom like it attacks. Protons on N, O, S and halogens are free to move, so the names are of the starting forms.", "total_charge": -1, "method": {"search": "A learned potential (OrbMol-v2), with a correction for the solvent that we fitted to DFT, searched at random for the complexes, intermediates and saddles, with protons passing directly or by way of the other molecules. It kept only paths on which the named etchant breaks the named bond, though a water may bind the centre too, and which leave the cluster's other bonds whole. So an attack by another of the molecules, on another bond or on a capping group may be faster. Most of that search ran on a quicker network that we taught to copy the potential, which then refined the lowest. All structures are closed shells, so no path by way of radicals, or of the solid's own electrons and holes, was searched.", "structures_and_vibrations": "B3LYP-D4 in PySCF, in a C-PCM continuum of water with SMD's radii (but at least 2 Å for metals), then converged the lowest candidates, followed each saddle downhill to both its ends by relaxations in short steps, and gave the vibrations, by differences of its forces. Its basis is def2-SVP on H to F, and def2-TZVP on heavier atoms without the main groups' f functions, with diffuse functions on N, chalcogens and halogens. Every structure, vibration and energy here is from DFT or beyond. ", "energies": "Final energies are single points by PySCF, in the def2-TZVPD basis with density fitting, in SMD's continuum of water at 25 °C, with SMD18's radii for Br and I and at least 2 Å for each metal. Elements past Kr have def2's scalar-relativistic core potentials, and there is no other relativity, no spin–orbit coupling and no counterpoise correction. The second continuum is C-PCM, with 1.2 times the van der Waals radii (1.32 Å for H, and at least 2.4 Å for metals) and no surface tensions. The values in a vacuum are on the same structures. There most ions with two or more negative charges don't bind their last electrons, which only the basis holds in. CCSD(T) is a composite estimate of its basis limit in a vacuum, with ωB97M-V's solvation energy added: Hartree–Fock in quadruple zeta, MP2's correlation extrapolated from triple and quadruple zeta (both by PySCF), and Psi4's DLPNO-CCSD(T) less its local MP2 in triple zeta, with its normal cut-offs, but for a tight one on pairs and looser ones on triples. The bases are jun-cc-pV(n+d)Z for H, B to F and Al to Cl, cc-pwCVnZ for the d block, and aug-cc-pwCVnZ less its highest diffuse shell for the heavier p block, with core potentials from Cu on. The d block's outer cores and the heavier p block's d shells are correlated, and other cores are frozen. On 14 small reactions of ours, the local approximation was 0.014 eV (0.6% of their mean size) from canonical CCSD(T) on average, and at most 0.04 eV (3%), and bound every complex a little too weakly.", "charges_and_bond_orders": "Charges, Wiberg's bond orders (both in intrinsic atomic orbitals) and frontier levels are ωB97M-V's in SMD. Atoms are numbered by their lines in that point's own structure, and angles are in degrees.", "free_energies": "A free energy adds to each method's energy the zero-point and thermal terms of a rigid rotor and harmonic oscillator, with Grimme's free-rotor entropy for soft modes, at 1 mol/L. Each state is the lowest arrangement that was found for it, with no symmetry number or entropy of conformers, so values are for one bond. Changes of conformer and of hydrogen bonds, the moves of protons away from an intermediate's centre or within the reactants' and products' complexes, and a metal's uptake of water are all taken to be fast.", "barriers_and_rates": "The barrier is the largest rise in free energy along the path, from the separate reactants, their complex, or any intermediate that is reached before that rise's top. B3LYP-D4, with estimated thermal terms, judges which minima off the path are so reached. But where such a minimum seemed deep enough to raise the barrier, and its way in lay within about 30 kJ/mol of that top, ωB97M-V at 25 °C settles it for all methods. Every method's barrier is along the path that is lowest by ωB97M-V, which needn't be its own lowest. Rates are Eyring's, with no tunnelling or recrossing. The continuum is that of pure water at 25 °C at every temperature, which is a rough stand-in for a hot or concentrated bath, and its own entropy is counted in the energy. Bringing molecules together costs a gas's entropy here, so a barrier from the separate reactants probably grows too fast with temperature, by roughly 15 kJ/mol in 100 K, and these rates give no reliable activation energy."}, "known_errors": "These calculations missed their check against measurements, in every method. On 31 measured rates of molecules in water, ωB97M-V's barriers are 13 kJ/mol (17%) off on average, which is over a hundredfold in rate. It orders 49 of 53 clearly different pairs of molecules' rates rightly, but its differences are about as far off as the measured ones are large. Against 19 etch rates of Si, Ge and their compounds, each taken as one site's barrier, it's 27 kJ/mol (30%) off, and orders only 16 of 21 clear pairs rightly, so it doesn't predict selectivities. Its 22 activation energies are 30 kJ/mol (51%) too low on average. No molecule tested an oxidation, fluoride's attack on Si, or any bond of Si or Ge but Si–O, and nothing tested HfO₂, ZrO₂, a low-k film or any III–V compound but AlN. For Si–O bonds, ωB97M-V's barriers are 13 kJ/mol (19%) too high on average for four methylsiloxanes with H₃O⁺ and OH⁻, but 30 (30%) too low against six etch rates of silica. Water's own path also runs in such a bath, so a barrier above water's doesn't mean that this etchant slows the step. In our own tests, three new searches in place of the one, with an earlier and less thorough way of following them up, moved 102 barriers by 4 kJ/mol (6%) on average, 13 of them by over 10, and by at most 26. Converging and vibrating the structures again in a triple-zeta basis on every atom moved 21 smaller cases' barriers by 1.2 kJ/mol (1.4%) on average, and by at most 4. The forces leave out the grid's response. Adding it, on a finer grid, moved 34 structures' free energies by 0.3 kJ/mol on average (0.4% of a typical barrier), and by at most 3.", "separate_reactants": {"about": "The zero of every level is the cluster alone at 1 mol/L, and the etchant together with its waters at 1 mol/L, each in the continuum.", "cluster": {"centre": "Si2", "centre's_charge": 1.84, "centre's_neighbours": [{"atoms": "Si2–O7", "group": "O(Si), which leaves", "length_ang": 1.637, "bond_order": 0.72, "charge": -1.01, "hydrogen_bonds_accepted": 0}, {"atoms": "Si2–C1", "group": "CH₃", "length_ang": 1.834, "bond_order": 0.82, "charge": -0.93, "angle_from_the_leaving_atom": 111}, {"atoms": "Si2–O3", "group": "O(Si)", "length_ang": 1.637, "bond_order": 0.72, "charge": -1.01, "hydrogen_bonds_accepted": 0, "angle_from_the_leaving_atom": 108}, {"atoms": "Si2–O5", "group": "O(Si)", "length_ang": 1.637, "bond_order": 0.72, "charge": -1.01, "hydrogen_bonds_accepted": 0, "angle_from_the_leaving_atom": 108}], "highest_filled_eV": -10.901, "lowest_empty_eV": 0.839}, "etchant_with_its_waters": {"molecules": "H₂PO₄⁻ + 4 H₂O", "highest_filled_eV": -10.223}}, "mechanism": "associative: the centre takes a new group, and the bond breaks afterwards", "lowest_path_found": [{"point": "the reactants' complex", "molecules": "Si₄CH₁₂O₃ + H₂PO₄⁻ + 4 H₂O", "free_energy_at_25_C_kJ_per_mol": {"ωB97M-V": 26.3, "PBE0-D3(BJ)": 23.8, "r²SCAN-D4": 26.9, "LC-ωPBE-D3(BJ)": 22.2, "ωB97M-V in C-PCM": 34.5}, "energy_without_thermal_terms_by_ωB97M-V_kJ_per_mol": -33.9, "centre": "Si2", "centre's_charge": 1.82, "centre's_neighbours": [{"atoms": "Si2–O7", "group": "O(Si), which leaves", "length_ang": 1.657, "bond_order": 0.68, "charge": -1.0, "hydrogen_bonds_accepted": 1}, {"atoms": "Si2–C1", "group": "CH₃", "length_ang": 1.832, "bond_order": 0.83, "charge": -0.93, "angle_from_the_leaving_atom": 112}, {"atoms": "Si2–O3", "group": "O(Si)", "length_ang": 1.63, "bond_order": 0.74, "charge": -1.0, "hydrogen_bonds_accepted": 0, "angle_from_the_leaving_atom": 107}, {"atoms": "Si2–O5", "group": "O(Si)", "length_ang": 1.634, "bond_order": 0.74, "charge": -1.0, "hydrogen_bonds_accepted": 1, "angle_from_the_leaving_atom": 106}]}, {"point": "saddle 1", "what": "Between the two ends of its descents, Si2–O15 forms.", "unstable_mode_per_cm": "79i", "that_mode_mostly_changes": ["Si2–O15"], "free_energy_at_25_C_kJ_per_mol": {"ωB97M-V": 80.2, "PBE0-D3(BJ)": 84.5, "r²SCAN-D4": 84.1, "LC-ωPBE-D3(BJ)": 81.1, "ωB97M-V in C-PCM": 82.0}, "energy_without_thermal_terms_by_ωB97M-V_kJ_per_mol": 10.9, "centre": "Si2", "centre's_charge": 1.77, "centre's_neighbours": [{"atoms": "Si2–O7", "group": "O(Si), which leaves", "length_ang": 1.665, "bond_order": 0.69, "charge": -0.99, "hydrogen_bonds_accepted": 1}, {"atoms": "Si2–C1", "group": "CH₃", "length_ang": 1.854, "bond_order": 0.82, "charge": -0.9, "angle_from_the_leaving_atom": 119}, {"atoms": "Si2–O3", "group": "O(Si)", "length_ang": 1.7, "bond_order": 0.61, "charge": -1.01, "hydrogen_bonds_accepted": 0, "angle_from_the_leaving_atom": 97}, {"atoms": "Si2–O5", "group": "O(Si)", "length_ang": 1.675, "bond_order": 0.68, "charge": -0.98, "hydrogen_bonds_accepted": 1, "angle_from_the_leaving_atom": 114}, {"atoms": "Si2–O15", "group": "OH₂", "length_ang": 2.241, "bond_order": 0.23, "charge": -0.75, "hydrogen_bonds_accepted": 0, "angle_from_the_leaving_atom": 83}]}, {"point": "intermediate 1", "what": "an adduct", "molecules": "Si₄CH₁₄O₄ + H₂PO₄⁻ + 3 H₂O", "free_energy_at_25_C_kJ_per_mol": {"ωB97M-V": 73.5, "PBE0-D3(BJ)": 76.5, "r²SCAN-D4": 73.9, "LC-ωPBE-D3(BJ)": 73.0, "ωB97M-V in C-PCM": 71.4}, "energy_without_thermal_terms_by_ωB97M-V_kJ_per_mol": 2.9, "centre": "Si2", "centre's_charge": 1.76, "centre's_neighbours": [{"atoms": "Si2–O7", "group": "O(Si), which leaves", "length_ang": 1.667, "bond_order": 0.7, "charge": -1.01, "hydrogen_bonds_accepted": 0}, {"atoms": "Si2–C1", "group": "CH₃", "length_ang": 1.865, "bond_order": 0.8, "charge": -0.91, "angle_from_the_leaving_atom": 124}, {"atoms": "Si2–O3", "group": "O(Si)", "length_ang": 1.745, "bond_order": 0.55, "charge": -1.02, "hydrogen_bonds_accepted": 0, "angle_from_the_leaving_atom": 94}, {"atoms": "Si2–O5", "group": "O(Si)", "length_ang": 1.691, "bond_order": 0.65, "charge": -0.99, "hydrogen_bonds_accepted": 1, "angle_from_the_leaving_atom": 115}, {"atoms": "Si2–O15", "group": "OH₂", "length_ang": 1.986, "bond_order": 0.35, "charge": -0.71, "hydrogen_bonds_accepted": 0, "angle_from_the_leaving_atom": 83}]}, {"point": "saddle 2", "what": "Between the two ends of its descents, H30 moves from O15 to O10.", "unstable_mode_per_cm": "609i", "that_mode_mostly_changes": ["O15–H30", "O10–H30"], "free_energy_at_25_C_kJ_per_mol": {"ωB97M-V": 75.4, "PBE0-D3(BJ)": 72.1, "r²SCAN-D4": 65.8, "LC-ωPBE-D3(BJ)": 71.5, "ωB97M-V in C-PCM": 72.4}, "energy_without_thermal_terms_by_ωB97M-V_kJ_per_mol": 20.3, "note": "By ωB97M-V, with the thermal terms, it lies under a neighbouring minimum, and so is no barrier from that side.", "centre": "Si2", "centre's_charge": 1.76, "centre's_neighbours": [{"atoms": "Si2–O7", "group": "O(Si), which leaves", "length_ang": 1.82, "bond_order": 0.48, "charge": -0.99, "hydrogen_bonds_accepted": 1}, {"atoms": "Si2–C1", "group": "CH₃", "length_ang": 1.875, "bond_order": 0.77, "charge": -0.91, "angle_from_the_leaving_atom": 93}, {"atoms": "Si2–O3", "group": "O(Si)", "length_ang": 1.771, "bond_order": 0.53, "charge": -1.03, "hydrogen_bonds_accepted": 0, "angle_from_the_leaving_atom": 172}, {"atoms": "Si2–O5", "group": "O(Si)", "length_ang": 1.682, "bond_order": 0.67, "charge": -1.0, "hydrogen_bonds_accepted": 0, "angle_from_the_leaving_atom": 88}, {"atoms": "Si2–O15", "group": "OH", "length_ang": 1.73, "bond_order": 0.6, "charge": -0.77, "hydrogen_bonds_accepted": 1, "angle_from_the_leaving_atom": 85}], "other_changing_bonds": [{"atoms": "O10–H30", "length_ang": 1.192, "bond_order": 0.43}, {"atoms": "O15–H30", "length_ang": 1.215, "bond_order": 0.4}]}, {"point": "intermediate 2", "what": "an adduct", "molecules": "Si₄CH₁₃O₄⁻ + H₃PO₄ + 3 H₂O", "free_energy_at_25_C_kJ_per_mol": {"ωB97M-V": 81.8, "PBE0-D3(BJ)": 81.1, "r²SCAN-D4": 75.1, "LC-ωPBE-D3(BJ)": 79.8, "ωB97M-V in C-PCM": 77.0}, "energy_without_thermal_terms_by_ωB97M-V_kJ_per_mol": 14.8, "centre": "Si2", "centre's_charge": 1.74, "centre's_neighbours": [{"atoms": "Si2–O7", "group": "O(Si), which leaves", "length_ang": 1.878, "bond_order": 0.44, "charge": -0.98, "hydrogen_bonds_accepted": 1}, {"atoms": "Si2–C1", "group": "CH₃", "length_ang": 1.876, "bond_order": 0.79, "charge": -0.91, "angle_from_the_leaving_atom": 91}, {"atoms": "Si2–O3", "group": "O(Si)", "length_ang": 1.766, "bond_order": 0.55, "charge": -1.04, "hydrogen_bonds_accepted": 0, "angle_from_the_leaving_atom": 173}, {"atoms": "Si2–O5", "group": "O(Si)", "length_ang": 1.697, "bond_order": 0.63, "charge": -0.99, "hydrogen_bonds_accepted": 1, "angle_from_the_leaving_atom": 88}, {"atoms": "Si2–O15", "group": "OH", "length_ang": 1.701, "bond_order": 0.67, "charge": -0.83, "hydrogen_bonds_accepted": 1, "angle_from_the_leaving_atom": 86}]}, {"point": "saddle 3", "what": "Between the two ends of its descents, Si2–O7 breaks and H32 moves from O12 to O7.", "unstable_mode_per_cm": "645i", "that_mode_mostly_changes": ["O7–H32", "O12–H32"], "free_energy_at_25_C_kJ_per_mol": {"ωB97M-V": 84.6, "PBE0-D3(BJ)": 82.3, "r²SCAN-D4": 77.4, "LC-ωPBE-D3(BJ)": 80.5, "ωB97M-V in C-PCM": 80.4}, "energy_without_thermal_terms_by_ωB97M-V_kJ_per_mol": 24.0, "centre": "Si2", "centre's_charge": 1.75, "centre's_neighbours": [{"atoms": "Si2–O7", "group": "O(Si), which leaves", "length_ang": 2.008, "bond_order": 0.34, "charge": -0.92, "hydrogen_bonds_accepted": 1}, {"atoms": "Si2–C1", "group": "CH₃", "length_ang": 1.866, "bond_order": 0.8, "charge": -0.91, "angle_from_the_leaving_atom": 89}, {"atoms": "Si2–O3", "group": "O(Si)", "length_ang": 1.682, "bond_order": 0.65, "charge": -0.99, "hydrogen_bonds_accepted": 1, "angle_from_the_leaving_atom": 85}, {"atoms": "Si2–O5", "group": "O(Si)", "length_ang": 1.759, "bond_order": 0.56, "charge": -1.01, "hydrogen_bonds_accepted": 1, "angle_from_the_leaving_atom": 173}, {"atoms": "Si2–O15", "group": "OH", "length_ang": 1.68, "bond_order": 0.71, "charge": -0.85, "hydrogen_bonds_accepted": 1, "angle_from_the_leaving_atom": 83}], "other_changing_bonds": [{"atoms": "O7–H32", "length_ang": 1.209, "bond_order": 0.41}, {"atoms": "O12–H32", "length_ang": 1.201, "bond_order": 0.42}]}, {"point": "the products' complex", "molecules": "Si₃CH₁₀O₃ + H₂PO₄⁻ + SiH₄O + 3 H₂O", "free_energy_at_25_C_kJ_per_mol": {"ωB97M-V": 29.7, "PBE0-D3(BJ)": 24.3, "r²SCAN-D4": 22.0, "LC-ωPBE-D3(BJ)": 28.7, "ωB97M-V in C-PCM": 32.8}, "energy_without_thermal_terms_by_ωB97M-V_kJ_per_mol": -31.8, "centre": "Si2", "centre's_charge": 1.83, "centre's_neighbours": [{"atoms": "Si2–O7", "group": "OH(Si), which leaves", "length_ang": 3.707, "bond_order": 0, "charge": -0.88, "hydrogen_bonds_accepted": 2}, {"atoms": "Si2–C1", "group": "CH₃", "length_ang": 1.84, "bond_order": 0.81, "charge": -0.93}, {"atoms": "Si2–O3", "group": "O(Si)", "length_ang": 1.635, "bond_order": 0.73, "charge": -1.01, "hydrogen_bonds_accepted": 0}, {"atoms": "Si2–O5", "group": "O(Si)", "length_ang": 1.636, "bond_order": 0.72, "charge": -1.01, "hydrogen_bonds_accepted": 0}, {"atoms": "Si2–O15", "group": "OH", "length_ang": 1.644, "bond_order": 0.74, "charge": -0.89, "hydrogen_bonds_accepted": 1}]}], "barrier": {"at_25_C_kJ_per_mol": {"ωB97M-V": 84.6, "PBE0-D3(BJ)": 84.5, "r²SCAN-D4": 84.1, "LC-ωPBE-D3(BJ)": 81.1, "ωB97M-V in C-PCM": 82.0}, "range_over_the_methods_kJ_per_mol": 3.5, "that_range_as_percent_of_ωB97M-V's_barrier": 4, "by_ωB97M-V_it_runs": "from the separate reactants to saddle 3", "its_parts_by_ωB97M-V_kJ_per_mol": {"energy_in_a_vacuum": -5.4, "the_continuum": 29.4, "zero_point_energy": -1.5, "thermal_enthalpy": -3.0, "minus_T_times_entropy": 65.2}, "the_same_rise_by_the_structures'_B3LYP-D4_kJ_per_mol": 84.8}, "rates": [{"celsius": 25, "barrier_by_ωB97M-V_kJ_per_mol": 84.6, "log10_of_the_rate_per_second_with_1_mol_per_L_of_etchant": {"ωB97M-V": -2.0, "PBE0-D3(BJ)": -2.0, "r²SCAN-D4": -1.9, "LC-ωPBE-D3(BJ)": -1.4, "ωB97M-V in C-PCM": -1.6}, "log10_of_the_dilute_rate_constant_from_the_separate_reactants_by_ωB97M-V_L_per_mol_s": -2.0}, {"celsius": 80, "barrier_by_ωB97M-V_kJ_per_mol": 96.4, "log10_of_the_rate_per_second_with_1_mol_per_L_of_etchant": {"ωB97M-V": -1.4, "PBE0-D3(BJ)": -1.3, "r²SCAN-D4": -1.2, "LC-ωPBE-D3(BJ)": -0.8, "ωB97M-V in C-PCM": -0.9}}, {"celsius": 160, "barrier_by_ωB97M-V_kJ_per_mol": 113.4, "log10_of_the_rate_per_second_with_1_mol_per_L_of_etchant": {"ωB97M-V": -0.7, "PBE0-D3(BJ)": -0.5, "r²SCAN-D4": -0.5, "LC-ωPBE-D3(BJ)": -0.2, "ωB97M-V in C-PCM": -0.2}}], "net_reaction": {"about": "That bond's reaction with the neutral reagent, between separate molecules in the continuum with no explicit water, each at 1 mol/L but for water, which is pure. Against eight measured equilibria, ωB97M-V's net reactions are 28 kJ/mol (109%) too favourable for the four in which HF replaces a borate's OH, and 6 (47%) off on average for the rest.", "smiles": "C[Si](O[SiH3])(O[SiH3])O[SiH3] + O >> C[Si](O)(O[SiH3])O[SiH3] + O[SiH3]", "free_energy_at_25_C_kJ_per_mol": {"ωB97M-V": 5.2, "PBE0-D3(BJ)": 6.6, "r²SCAN-D4": 4.5, "LC-ωPBE-D3(BJ)": 8.6, "CCSD(T)": 7.1, "ωB97M-V in C-PCM": 5.9}, "energy_without_thermal_terms_by_ωB97M-V_kJ_per_mol": 21.3}, "other_saddles_or_held_points": {"about": "These are the structures' own B3LYP-D4 energies, with no thermal terms, above the reactants' complex. None is on the paths above.", "list": [{"between": ["the products' complex", "intermediate 1"], "is_a_saddle": true, "energy_kJ_per_mol": 83.2, "changing_bonds_ang": ["Si–O 1.84", "O–H 1.46", "O–H 1.05", "O–H 1.16", "O–H 1.25"]}]}, "starts_in_the_search": 9902, "series": ["Si(OSiH₃)₂R–OSiH₃, in which what changes is the group R on the centre", "Si–OSiH₃, with OSiH₃ or CH₃ on the centre, in which what changes is the number of CH₃ groups on the centre", "Si(OSiH₃)₂(CH₃)–OSiH₃ with each etchant"], "structures_ang": {"the separate cluster": ["C -0.436 2.514 -1.015", "Si -0.142 0.832 -0.345", "O -1.552 0.116 0.077", "Si -2.288 -0.923 1.121", "O 0.814 0.897 0.982", "Si 1.932 0.108 1.898", "O 0.594 -0.116 -1.459", "Si 0.783 -1.652 -2.021", "H 0.515 2.979 -1.320", "H -0.908 3.155 -0.255", "H -1.099 2.469 -1.893", "H -1.984 -0.538 2.520", "H -1.806 -2.304 0.877", "H -3.748 -0.852 0.884", "H 2.375 1.025 2.972", "H 1.325 -1.108 2.493", "H 3.090 -0.284 1.059", "H -0.543 -2.267 -2.273", "H 1.557 -1.586 -3.281", "H 1.519 -2.465 -1.022"], "the reactants' complex": ["C -1.683 -1.838 0.941", "Si -0.055 -1.712 0.109", "O 0.717 -3.147 0.151", "Si 1.817 -4.202 -0.472", "O -0.213 -1.208 -1.438", "Si 0.659 -0.886 -2.811", "O 0.928 -0.611 0.861", "Si 1.945 -0.624 2.179", "O -2.200 2.384 -3.554", "O -0.218 3.382 -1.898", "P -0.078 2.734 -0.556", "O 0.426 3.863 0.453", "O 1.138 1.685 -0.647", "O -1.282 2.022 0.021", "O 0.631 3.122 2.987", "O -2.760 0.416 -1.588", "O -1.428 1.407 2.633", "H -2.198 -0.867 0.947", "H -2.324 -2.572 0.428", "H -1.545 -2.167 1.983", "H 1.263 -5.571 -0.371", "H 3.078 -4.111 0.300", "H 2.078 -3.866 -1.893", "H 0.470 -2.011 -3.756", "H 0.149 0.361 -3.413", "H 2.096 -0.759 -2.476", "H 1.182 -1.016 3.386", "H 3.048 -1.584 1.946", "H 2.477 0.747 2.324", "H -1.478 2.781 -3.011", "H -2.491 1.631 -2.996", "H 0.532 3.572 1.410", "H 1.046 0.907 -0.050", "H 1.470 2.666 3.154", "H -0.062 2.412 2.995", "H -2.246 0.998 -0.972", "H -2.170 -0.345 -1.713", "H -1.323 0.453 2.756", "H -1.398 1.554 1.651"], "saddle 1": ["C 2.778 0.449 0.180", "Si 1.094 0.336 -0.586", "O 1.197 1.435 -1.880", "Si 1.870 2.814 -2.431", "O 0.662 -0.959 -1.557", "Si 0.652 -0.968 -3.226", "O -0.193 1.047 0.196", "Si -1.499 1.844 -0.437", "O 1.600 -0.471 3.543", "O -1.794 -1.783 1.055", "P -2.240 -2.686 -0.070", "O -0.941 -3.098 -0.917", "O -3.153 -1.832 -1.098", "O -3.004 -3.924 0.239", "O 0.828 -1.233 0.991", "O -2.698 -0.249 3.062", "O -0.398 1.294 3.030", "H 3.436 1.126 -0.384", "H 2.699 0.822 1.213", "H 3.254 -0.542 0.223", "H 3.270 2.577 -2.869", "H 1.080 3.299 -3.589", "H 1.880 3.864 -1.379", "H 0.350 -2.369 -3.601", "H 1.975 -0.599 -3.776", "H -0.403 -0.088 -3.773", "H -1.119 3.169 -0.979", "H -2.106 1.028 -1.520", "H -2.474 2.017 0.661", "H 1.316 -1.124 4.200", "H 0.869 0.198 3.509", "H -0.306 -2.352 -1.060", "H -2.784 -0.963 -1.330", "H 1.155 -0.992 1.890", "H -0.139 -1.430 1.104", "H -2.443 -0.865 2.328", "H -2.812 -0.815 3.840", "H -0.226 1.252 2.067", "H -1.232 0.773 3.132"], "intermediate 1": ["C 2.166 1.889 0.882", "Si 0.689 1.369 -0.132", "O 1.073 2.320 -1.543", "Si 1.998 3.539 -2.095", "O 0.753 -0.073 -1.011", "Si 1.222 -0.228 -2.603", "O -0.828 2.040 0.037", "Si -1.685 3.062 -0.927", "O 1.486 -1.801 2.381", "O -2.151 -1.096 1.132", "P -2.143 -2.034 -0.054", "O -0.629 -2.324 -0.475", "O -2.804 -1.285 -1.321", "O -2.838 -3.351 0.068", "O 0.099 0.274 1.417", "O -0.971 -2.606 3.228", "O -1.879 -4.969 2.042", "H 3.081 1.792 0.275", "H 2.063 2.957 1.138", "H 2.306 1.330 1.816", "H 1.980 4.704 -1.170", "H 3.413 3.113 -2.265", "H 1.478 3.977 -3.416", "H 2.591 0.286 -2.832", "H 0.264 0.408 -3.534", "H 1.221 -1.690 -2.855", "H -1.014 4.376 -1.087", "H -1.927 2.470 -2.266", "H -2.991 3.279 -0.258", "H 2.044 -1.595 3.146", "H 0.656 -2.194 2.760", "H -0.075 -1.503 -0.572", "H -2.514 -0.364 -1.426", "H 0.719 -0.435 1.745", "H -0.790 -0.175 1.321", "H -1.218 -3.503 2.905", "H -1.441 -2.009 2.604", "H -2.233 -4.441 1.282", "H -1.171 -5.511 1.662"], "saddle 2": ["C 1.339 -0.802 1.882", "Si 0.421 0.619 1.074", "O -1.121 0.256 1.866", "Si -1.914 -0.866 2.721", "O 0.438 2.153 1.763", "Si -0.637 2.909 2.750", "O 1.860 1.112 0.076", "Si 2.403 2.635 -0.205", "O -2.000 -0.488 -3.574", "O 0.551 0.142 -2.636", "P 1.711 -0.877 -2.797", "O 2.596 -0.765 -1.489", "O 1.108 -2.344 -2.772", "O 2.499 -0.715 -4.046", "O -0.391 0.430 -0.441", "O -2.522 -1.095 -0.980", "O -0.546 -3.001 -0.845", "H 0.855 -1.763 1.641", "H 1.280 -0.690 2.978", "H 2.397 -0.871 1.598", "H -1.376 -0.998 4.104", "H -1.846 -2.213 2.089", "H -3.348 -0.483 2.828", "H -1.961 3.101 2.109", "H -0.064 4.251 3.030", "H -0.815 2.208 4.046", "H 3.426 2.531 -1.281", "H 3.060 3.241 0.981", "H 1.338 3.553 -0.683", "H 0.113 0.305 -1.540", "H -1.965 -1.264 -4.154", "H 2.347 -0.001 -0.849", "H 0.489 -2.559 -2.001", "H -1.267 -0.030 -0.437", "H -2.514 -0.903 -1.953", "H -1.306 -2.372 -0.811", "H -3.448 -1.119 -0.698", "H -1.060 -0.280 -3.370", "H -0.132 -2.946 0.030"], "intermediate 2": ["C -0.298 2.101 2.331", "Si -0.233 0.694 1.092", "O -1.708 -0.090 1.662", "Si -1.966 -1.223 2.797", "O 0.677 -0.695 1.447", "Si 2.176 -0.919 2.090", "O 1.314 1.407 0.299", "Si 1.913 2.925 0.162", "O -2.167 -0.490 -3.817", "O 0.225 0.605 -2.699", "P 1.480 -0.349 -2.780", "O 2.331 -0.074 -1.492", "O 0.971 -1.836 -2.680", "O 2.229 -0.158 -4.043", "O -0.916 0.790 -0.463", "O -2.660 -1.224 -1.231", "O -0.309 -2.505 -0.544", "H -1.022 1.913 3.136", "H -0.604 3.032 1.823", "H 0.687 2.289 2.785", "H -1.159 -0.989 4.028", "H -1.664 -2.600 2.321", "H -3.403 -1.191 3.186", "H 2.522 0.187 3.016", "H 3.221 -1.024 1.046", "H 2.141 -2.193 2.850", "H 2.924 2.929 -0.926", "H 2.577 3.375 1.413", "H 0.854 3.913 -0.178", "H -0.218 0.707 -1.761", "H -1.936 -1.224 -4.407", "H 1.908 0.508 -0.746", "H 0.483 -2.092 -1.817", "H -1.711 0.222 -0.561", "H -2.610 -1.044 -2.203", "H -1.208 -2.139 -0.719", "H -3.575 -1.480 -1.043", "H -1.309 -0.082 -3.578", "H 0.042 -1.976 0.203"], "saddle 3": ["C 0.866 1.582 2.282", "Si 0.194 0.543 0.886", "O 0.712 -1.052 0.754", "Si 2.146 -1.830 1.016", "O -1.311 0.057 1.657", "Si -1.569 -1.232 2.642", "O 1.837 0.972 -0.185", "Si 2.864 2.268 -0.159", "O -3.531 -1.637 -0.944", "O 0.090 1.422 -2.922", "P 0.893 0.133 -3.398", "O 1.892 -0.219 -2.279", "O -0.150 -1.057 -3.499", "O 1.471 0.386 -4.745", "O -0.601 1.244 -0.417", "O -0.877 -2.228 -1.299", "O -3.332 0.890 0.121", "H 0.250 1.486 3.187", "H 0.875 2.647 1.999", "H 1.898 1.298 2.536", "H 2.984 -1.065 1.969", "H 2.889 -2.035 -0.247", "H 1.819 -3.152 1.601", "H -0.456 -1.404 3.612", "H -1.731 -2.497 1.883", "H -2.823 -0.978 3.396", "H 3.787 2.189 0.999", "H 2.113 3.546 -0.084", "H 3.655 2.241 -1.414", "H -0.185 1.390 -1.951", "H -3.966 -1.628 -1.810", "H 1.858 0.366 -1.230", "H -0.422 -1.486 -2.616", "H -1.579 1.221 -0.376", "H -1.828 -2.006 -1.132", "H -3.975 1.552 0.415", "H -0.378 -1.863 -0.541", "H -3.588 -0.708 -0.618", "H -2.792 0.644 0.911"], "the products' complex": ["C 3.542 0.825 -0.181", "Si 1.722 1.039 -0.342", "O 1.309 2.137 -1.480", "Si 1.187 2.579 -3.058", "O 1.101 1.563 1.078", "Si 0.272 2.729 1.885", "O 0.476 -2.099 1.190", "Si 1.631 -2.704 2.217", "O -1.756 -0.618 1.803", "O -2.454 1.598 -2.616", "P -2.290 0.492 -1.629", "O -3.703 -0.242 -1.468", "O -1.984 1.148 -0.200", "O -1.225 -0.556 -1.916", "O 1.061 -0.415 -0.732", "O -3.594 -2.163 0.365", "O -1.305 -3.096 -0.859", "H 4.023 1.767 0.128", "H 3.770 0.057 0.576", "H 3.984 0.506 -1.139", "H 0.761 1.427 -3.887", "H 0.196 3.673 -3.163", "H 2.505 3.062 -3.538", "H -0.813 2.102 2.674", "H -0.297 3.720 0.942", "H 1.203 3.419 2.812", "H 0.906 -3.454 3.267", "H 2.417 -1.601 2.824", "H 2.556 -3.612 1.494", "H -0.938 -1.160 1.695", "H -1.684 -0.195 2.672", "H -3.706 -0.986 -0.789", "H -1.862 0.492 0.543", "H 0.168 -0.437 -1.214", "H 0.768 -1.476 0.460", "H -2.858 -2.673 -0.054", "H -3.123 -1.646 1.053", "H -1.280 -2.214 -1.304", "H -0.685 -2.987 -0.112"]}, "run_times": ["search by a learned potential (OrbMol-v2) plus a model of solvation (39 atoms): 831 s on 32 vCPUs (AMD EPYC).", "convergence of saddles, with the descents to their ends, by B3LYP-D4 in C-PCM water, in PySCF, 4 runs (39 atoms): 1,066 to 2,532 s each on 16 vCPUs (AMD EPYC, Intel Xeon).", "relaxation of the lowest candidates by B3LYP-D4 in C-PCM water, in PySCF, 5 runs (39 atoms): 126 to 1,635 s each on 16 vCPUs (AMD EPYC, Intel Xeon).", "vibrations by B3LYP-D4 in C-PCM water, in PySCF, 14 runs (39 atoms): 993 to 1,679 s each on 32 vCPUs (AMD EPYC, Intel Xeon).", "def2-TZVPD single points in PySCF, in four functionals in SMD water, and in ωB97M-V also in C-PCM and a vacuum, 9 runs (39 atoms): 752 to 1,059 s each on 16 vCPUs (AMD EPYC, Intel Xeon).", "search by a learned potential (OrbMol-v2) plus a model of solvation, 3 runs (17 to 20 atoms): 240 to 856 s each on 16 vCPUs (AMD EPYC).", "relaxation of the lowest candidates by B3LYP-D4 in C-PCM water, in PySCF, 3 runs (17 to 20 atoms): 146 to 205 s each on 8 vCPUs (AMD EPYC).", "vibrations by B3LYP-D4 in C-PCM water, in PySCF, 3 runs (17 to 20 atoms): 178 to 328 s each on 16 vCPUs (AMD EPYC).", "search by a learned potential (OrbMol-v2) plus a model of solvation, 2 runs (3 to 6 atoms): 10 to 18 s each on 4 vCPUs (AMD EPYC).", "relaxation of the lowest candidates by B3LYP-D4 in C-PCM water, in PySCF, 2 runs (3 to 6 atoms): 17 s each on 4 vCPUs (AMD EPYC).", "vibrations by B3LYP-D4 in C-PCM water, in PySCF, 2 runs (3 to 6 atoms): 7 to 21 s each on 4 vCPUs (AMD EPYC).", "def2-TZVPD single points in PySCF, in four functionals in SMD water, and in ωB97M-V also in C-PCM and a vacuum, 5 runs (3 to 20 atoms): 18 to 377 s each on 4 vCPUs (AMD EPYC)."]}